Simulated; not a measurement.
{"property": "adsorption energy", "adsorbate": "N2H4", "adsorbate_name": "hydrazine", "adsorbate_formula": "H4N2", "surface": "Ir(111), with a quarter layer of O in fcc hollows (2×2)", "series": ["Adsorption of N2H4 on metals with adsorbed O, changing the metal, with its usual cover of O"], "definition": "The energy of the slab with one adsorbate, less those of the relaxed clean slab and the free adsorbate, so that a negative one means binding. It has no zero-point, thermal or spin–orbit term.", "method": "Plane-wave PAW DFT, with a dipole correction and Gaussian smearing of 0.2 eV, extrapolated to none. r²SCAN+rVV10 relaxed the slabs at a cutoff of 570 eV with a shifted 2×2 mesh, and their energies are single points with a shifted 3×3 mesh. rev-vdW-DF2, vdW-DF2 and RPBE each relaxed the lowest structure and its references again, with no search of its own (so a looser form may be lower in it) and with the slab scaled to its own lattice, at 510 eV (570 for vdW-DF2). The free adsorbate is in a box, at Γ with 0.01 eV of smearing. The DFT code's cutoffs are the middle of a smooth edge, and its single points have its search for lower electronic states. The slab's runs have no spin.", "slab": "The slab was cut from the bulk crystal, with 4 atomic layers. The lowest 2 are held at the bulk's places. Its cell has 64 Ir and 4 O, and one adsorbate on one side, which is 0.98 per nm².", "search": "The learned potential PET-MAD with D3 and another learned potential proposed poses from 208 starts and 48 further moves. DFT took a few steps in 10 trials, and went on to relax 3. The search was for the whole molecule, and didn't look for its reactions, whose products may lie much lower. Starts were put in contact, so a barrier may lie between the gas and a structure here.", "known_errors": "This sort of face wasn't checked against measurements. On others r²SCAN+rVV10 mostly bound small adsorbates too strongly, with mean errors of 23% for atoms, radicals and CO on bare metals, 31% for other molecules there and 41% on bare conducting compounds. Against the RPA on its own structures, on Cu, Ru, Mo and TiN, r²SCAN+rVV10 bound molecules more strongly by 0.42 eV on average (44%, in 38 cases), and atoms and radicals by 0.45 eV (12%, in 17). rev-vdW-DF2 did so by 21% and 13%. In 70 random cases, two searches that were at least as thorough as this one differed by over 0.05 eV in five (by up to 1.2 eV, or about 50%), and in a sixth only one of them found a minimum with the molecule whole. So a lower structure is missed in a few per cent or more. In 25 cases, 1.3 to 2 times the area moved the energy by 0.02 eV on average (1%), and 0.19 at most. On ten metallic faces two more held layers moved CO's and O's energies by 0.06 eV on average (2%), and by 0.13 at most. ", "adsorption_energy_eV": {"r²SCAN+rVV10": -2.03, "rev-vdW-DF2": -1.82, "vdW-DF2": -1.36, "RPBE": -1.04}, "agreement": "The 4 functionals agree on the sign. They span 0.99 eV, or 49% of r²SCAN+rVV10's value.", "log10_of_the_desorption_rate_per_s": {"about": "Only an estimate, which takes the binding energy for the barrier. Its prefactor of 1e15 per second is assumed, and could be off by two or three powers of ten. Each 0.1 eV of error in the energy is about another, and r²SCAN+rVV10 mostly binds too strongly, so the true rate is probably higher, and may lie outside the range. A reaction may come first.", "150 °C": {"r²SCAN+rVV10": -9, "range_over_the_functionals": [-9, 3]}, "300 °C": {"r²SCAN+rVV10": -3, "range_over_the_functionals": [-3, 6]}}, "in_r²SCAN+rVV10": {"geometry": {"about": "A bond here is a distance within 0.4 Å of the sum of two covalent radii, or 0.3 Å with H.", "binding": "1 of its N is bonded to 1 Ir of the surface. It donates 1 hydrogen bond.", "bonds_to_the_surface": {"adsorbate N (which had bonds to 2 H and 1 N) to surface Ir": {"ang": [2.13], "bond_index_ICOBI": [0.42]}}, "hydrogen_bonds_ang": [{"adsorbate N–H···O": 2.08}], "height_of_its_lowest_N_over_the_outermost_O_ang": 0.93, "its_most_changed_bonds_free_and_adsorbed_ang": {"N–H": [[1.011, 1.02], [1.011, 1.02], [1.015, 1.02], [1.015, 1.019]], "N–N": [[1.434, 1.439]]}, "angles_free_and_adsorbed_deg": {"at its bonded N": [[107.2, 107.5, 111.8], [106.1, 106.4, 107.1]]}, "largest_move_in_the_slab_but_for_H_ang": {"Ir": 0.1}, "shortest_distance_to_its_periodic_images_ang": 8.36}, "parts_of_the_energy_eV": {"straining_the_slab": 0.11, "straining_the_adsorbate": 0.16, "joining_the_two_in_those_shapes": -2.3}, "rVV10's_term_within_the_whole_eV": -0.31, "bader_charges_e": {"net_on_the_adsorbate's_atoms": 0.31, "at_its_closest_bonds_before_and_after": {"adsorbate N (which had bonds to 2 H and 1 N)": [-0.69, -0.69], "surface Ir": [-0.06, 0.12]}}, "dipole_of_the_free_adsorbate_debye": 1.91, "work_function_clean_and_covered_eV": [5.76, 5.14], "d_band_centre_of_the_clean_site_from_the_fermi_level_eV": {"Ir": -2.27}, "vibrations": {"about": "Harmonic and unscaled. The slab is fixed. Modes against the surface are rough, and those under 100 cm⁻¹ aren't listed.", "free_per_cm": [3555, 3549, 3451, 3439, 1686, 1671, 1332, 1302, 1119, 990, 799, 427], "adsorbed_per_cm": [3486, 3465, 3411, 3396, 1674, 1609, 1481, 1266, 1166, 1133, 936, 677, 457, 324, 246, 139, 120], "change_of_zero_point_energy_on_adsorption_eV": 0.11}, "other_relaxed_structures": [{"binding": "2 of its N are each bonded to 1 Ir of the surface. It donates 1 hydrogen bond. Within the slab 1 Ir–O bond opened and 1 Ir–O bond formed.", "closest_bonds": ["adsorbate N (which had bonds to 2 H and 1 N) to surface Ir, 2.15 Å", "adsorbate N (which had bonds to 2 H and 1 N) to surface Ir (which had 1 O among its neighbours), 2.16 Å"], "energy_from_the_same_zero_eV": -1.74}], "structure": {"about": "In Å, from the slab's nearest atom, with z along the outward normal.", "cell_ang": [[10.844, 0.0, 0.0], [-5.422, 9.391, 0.0], [0.0, 0.0, 25.0]], "adsorbate": ["N -1.73 -1.63 1.79", "N -2.88 -1.65 0.93", "H -1.17 -2.44 1.53", "H -1.17 -0.82 1.51", "H -3.48 -0.88 1.21", "H -3.39 -2.50 1.15"], "nearest_atoms_of_the_slab": ["O 0.00 0.00 0.00", "Ir -2.72 -1.58 -1.20", "O -5.41 -0.02 0.00", "O -2.72 -4.69 0.01", "Ir -4.14 -3.91 -1.24", "Ir -4.02 0.82 -1.23", "Ir 0.01 -1.63 -1.24", "Ir -1.30 -3.91 -1.23", "Ir -1.41 0.81 -1.23", "Ir -5.44 -1.65 -1.23"]}}, "as_the_other_functionals_relaxed_it": {"rev-vdW-DF2": {"lattice_longer_by_percent": 0.6, "bond_from_its_N_to_Ir_ang": 2.15}, "vdW-DF2": {"lattice_longer_by_percent": 4.0, "bond_from_its_N_to_Ir_ang": 2.23}, "RPBE": {"lattice_longer_by_percent": 1.4, "bond_from_its_N_to_Ir_ang": 2.19}}, "orbital_levels_from_the_vacuum_eV": {"about": "An empty level within 1.2 eV of the vacuum is left out.", "r²SCAN+rVV10": {"free_adsorbate": {"highest_filled": -6.03}}}, "runs_below": "They are those on the slab with its adsorbate, and any that ran out of memory. The references' had like inputs, and are left out with their warnings. The first steps were stopped after six on purpose, which the DFT code can call a failure.", "run_times": ["relaxations with a learned potential, and not DFT (74 atoms): 23 s on one shared H100.", "search for poses with the learned potential PET-MAD-S 1.6.0 and D3 (74 atoms): 1,451 s on 16 vCPUs (AMD EPYC).", "r²SCAN+rVV10 first steps from several poses in the DFT code, 3 runs (74 atoms): 422 to 793 s each on 8 vCPUs (AMD EPYC).", "r²SCAN+rVV10 relaxation, 2 runs (74 atoms): 81 to 140 s each on 8 vCPUs (AMD EPYC).", "r²SCAN+rVV10 forces at displaced structures, for vibrations, in the DFT code (74 atoms): 3,024 s on 8 vCPUs (AMD EPYC).", "r²SCAN+rVV10 single point, 2 runs (74 atoms): 413 to 875 s each on 8 vCPUs (AMD EPYC).", "rev-vdW-DF2 relaxation (74 atoms): 126 s on 8 vCPUs (AMD EPYC).", "rev-vdW-DF2 single point (74 atoms): 132 s on 8 vCPUs (AMD EPYC).", "vdW-DF2 relaxation (74 atoms): 833 s on 8 vCPUs (AMD EPYC).", "vdW-DF2 single point (74 atoms): 142 s on 8 vCPUs (AMD EPYC).", "RPBE relaxation (74 atoms): 147 s on 8 vCPUs (AMD EPYC).", "RPBE single point (74 atoms): 119 s on 8 vCPUs (AMD EPYC)."]}